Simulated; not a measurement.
{"formula": "Fe3Am(BO3)4", "space_group": "C2", "property": "magnetic ground state among collinear orders", "method": {"name": "r²SCAN+U (U = 2.5 eV on Fe)", "program": "dft", "known_error": "On oxides and halides with a U in our tests, it told rightly whether a magnet has a net moment or is an antiferromagnet in 158 of 184, missed measured ordered moments by 0.3 μB on average, and gave an order to 10 of 11 that really have none."}, "notes": ["The moments are spins alone, and a site's is that within a sphere whose radius is about 0.4 of its atom's shortest bond.", "A label such as Fe2 counts that element's sites, in the structure's order.", "The values with spin–orbit coupling rest on a further run, with no atom moved and the spins started along c. All the others leave it out.", "Nearly all the compounds of Am from which the hull is built are copies of like elements' compounds, so a missing competing phase is likelier than usual.", "A partly filled 5f shell has several states in r²SCAN, and a calculation can end in one that is up to 0.1 eV per atom above the lowest, with another gap and another ranking of the magnetic orders. An order of the 5f electrons can distort a crystal far more here than it really does: in our tests it strained a cubic one by 3.5%. In our tests against measurement, r²SCAN bound trivalent americium too weakly, by about 0.8 eV for each Am atom, and tetravalent by 0.4. So it can make americium divalent where it really isn't.", "The moments on americium are the spins alone, without the orbital moment. In trivalent americium, the usual kind, the orbital moment cancels the spin, so americium may really have no moment.", "The fillings of the 5f orbitals in these states weren't compared, so some of the difference between them may not be a coupling of the spins.", "r²SCAN puts the filled 5f levels of americium too high and the empty ones too low, so the real gap may be much wider than r²SCAN's, as it was by 1.5 to 2 eV in our tests of three dioxides.", "With spin–orbit coupling a gap in r²SCAN+U is usually too narrow, so it needn't be nearer the real one than the gap without."], "caution": "Some of these results are doubtful; see the notes after them.", "values": {"magnetic_order": "antiferromagnetic", "kind_of_order_is_decided_in_this_method": true, "net_moment_μB_per_formula_unit": 0.0, "site_moments_μB": {"Fe2": [4.01, -4.01], "Fe1": [4.02, -4.02], "Am": [5.45, -5.45], "O4": [0.07, -0.07], "O5": [0.08, -0.08], "O7": [0.08, -0.08]}, "with_spin_orbit": {"sizes_of_spin_moments_μB": {"Fe": 4.01, "Am": 5.25}}, "without_it_on_the_same_k_points": {"sizes_of_spin_moments_μB": {"Fe": 4.01, "Am": 5.45}}, "list_of_orders_from_another_structure_or_filling": [{"order": "the ground state's order (spins opposed in all of the Fe1–Fe2 pairs at 3.21 Å, all of the Fe2–Fe2 pairs at 3.21 Å, all of the Am–Fe2 pairs at 3.64 Å and all at 3.86 Å)", "energy_meV_per_magnetic_atom": -24}, {"order": "spins opposed in all of the Fe1–Fe2 pairs at 3.21 Å, all of the Fe2–Fe2 pairs at 3.21 Å, all of the Am–Fe2 pairs at 3.64 Å and none at 3.86 Å", "energy_meV_per_magnetic_atom": -18.5}, {"order": "spins opposed in none of the Fe1–Fe2 pairs at 3.21 Å, all of the Fe2–Fe2 pairs at 3.21 Å, none of the Am–Fe2 pairs at 3.64 Å and none at 3.86 Å", "energy_meV_per_magnetic_atom": -18.2}, {"order": "Am opposed to Fe (spins opposed in none of the Fe1–Fe2 pairs at 3.21 Å, none of the Fe2–Fe2 pairs at 3.21 Å, all of the Am–Fe2 pairs at 3.64 Å and all at 3.86 Å)", "energy_meV_per_magnetic_atom": -10.6}, {"order": "parallel spins", "energy_meV_per_magnetic_atom": 0}]}, "structure": {"cell": {"a": 7.668, "b": 9.44, "c": 6.141, "beta": 113.95}, "sites": [["Fe", "2a", 0, 0, 0], ["Fe", "4c", 0.2202, 0.3306, 0.5357], ["Am", "2a", 0, 0.5831, 0], ["B", "2b", 0, 0.0503, 0.5], ["B", "2b", 0, 0.6059, 0.5], ["B", "4c", 0.2214, 0.2793, 0.0531], ["O", "2b", 0, 0.1963, 0.5], ["O", "2b", 0, 0.4605, 0.5], ["O", "4c", 0.0707, 0.9783, 0.3574], ["O", "4c", 0.0989, 0.6737, 0.3901], ["O", "4c", 0.1705, 0.3644, 0.1975], ["O", "4c", 0.1939, 0.8355, 0.0883], ["O", "4c", 0.2076, 0.1338, 0.0468]], "relaxed_in": "r²SCAN+U (U = 2.5 eV on Fe)", "starting_structure": "a guess, made by putting other elements into another crystal's structure, with its cell estimated from like compounds, by learned potentials and a fit to DFT's volumes"}, "ground_state": {"method": "r²SCAN+U", "program": "dft", "energy_above_hull_meV_per_atom": 15}, "notes_on_the_results": {"notes": ["By their coarse meshes of k-points, the list's energies can be several meV off.", "The runs in the list of orders had another structure, spin state or filling of the orbitals than the ground state, so their energies don't measure the coupling of its spins.", "The crystal's relaxation began in space group R32 with 20 atoms in the primitive cell, and didn't keep that symmetry.", "Spins are opposed in all of the Fe1–Fe2 pairs at 3.21 Å and in all of the Fe2–Fe2 pairs at 3.22 Å.", "This is the lowest state found from 22 collinear starts. The list's distances and energies, per Fe or Am atom, are from rougher runs with fewer k-points, on one structure close to the final one. With the two compared states relaxed and with the full k-points, this state lies 24 meV per Fe or Am atom below parallel spins. The list leaves out further states, from −15.6 up.", "The starting structure's symmetry leaves electrons in a partly filled degenerate level, so strains that split it were tried too, and led to this state.", "Parallel spins gain 62 meV per Fe or Am atom on leaving the crystal's symmetry, under which the electrons share a degenerate level's orbitals equally. That comes from filling some of those orbitals rather than others, together with the distortion, and mostly from the filling if the atoms hardly move. The comparison of the orders allows for it.", "The ground state's band edges weren't searched for again with spin–orbit coupling, so its gap with that may be too wide."]}}